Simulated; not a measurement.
{"formula": "RbY(SeO3)Cl2", "space_group": "P-1", "property": "refractive index and optical absorption", "method": {"name": "r²SCAN by independent particles, moved to HSE06's gap, without excitons, local fields, phonons or spin–orbit coupling", "program": "dft", "known_error": "In our tests on 54 crystals with direct gaps over 1.2 eV, it missed the refractive index measured below the gap by 3% on average, while Abbe numbers were about a quarter too high, and absorption near the edge was often only half the measured."}, "notes": ["Coordinates of k are in the reciprocal axes of the conventional cell.", "The remaining notes are on the crystal's structure and ground state.", "The gap in r²SCAN is typically 20 to 30% too narrow, by our tests."], "structure": {"cell": {"a": 6.585, "b": 6.991, "c": 8.833, "alpha": 80.98, "beta": 74.71, "gamma": 88.88}, "sites": [["Rb", "2i", 0.2349, 0.2188, 0.3847], ["Y", "2i", 0.1399, 0.7529, 0.9804], ["Se", "2i", 0.3689, 0.2601, 0.9117], ["Cl", "2i", 0.1048, 0.6875, 0.2889], ["Cl", "2i", 0.2438, 0.8293, 0.6654], ["O", "2i", 0.1829, 0.0765, 0.985], ["O", "2i", 0.1858, 0.4301, 0.9708], ["O", "2i", 0.4969, 0.7592, 0.9499]], "relaxed_in": "r²SCAN", "starting_structure": "a calculated one from the Materials Cloud three-dimensional crystals database, as copied in the data set Massive Atomic Diversity"}, "values": {"refractive_index_at_long_wavelengths": 1.65, "electronic_permittivity": 2.74, "refractive_index_at_589_nm": 1.68, "refractive_index_at_589_nm_by_polarisation": {"at 44° from c": 1.65, "at 44° from b": 1.66, "at 18° from a": 1.71}, "birefringence_at_long_wavelengths": 0.053, "birefringence_at_589_nm": 0.057, "abbe_number": 43, "onset_of_direct_absorption_at_1_per_μm_eV": 6.03, "onset_above_band_gap_eV": 0.09, "onset_of_direct_absorption_at_10_per_μm_eV": 6.47, "direct_absorption_at_589_nm_per_μm": 0, "efficiency_of_an_ideal_solar_cell_0.5_μm_thick_by_direct_absorption_percent": 0.0}, "ground_state": {"method": "r²SCAN", "program": "dft", "energy_above_hull_meV_per_atom": 0, "magnetic_order": "none"}, "notes_on_the_results": {"notes": ["Every transition is moved up by 1.01 eV, which makes the least direct gap 6.03 eV, as in HSE06. The band gap in HSE06 is 5.94 eV, and without phonons nothing is absorbed between the two.", "The transition across r²SCAN's least direct gap, at a point near k = (0.14, −0.33, 0.05), is weak: its Kane energy 2|p|²/m is 0.20 eV, as a mean over polarisations. The first transition at that point whose mean Kane energy is 1 eV or more lies 1.54 eV higher.", "The polarisations' onsets lie close together: their spread, from where one reaches 1 per μm to where all do, is 0.07 eV.", "Up to 13 eV, the mean ε₂, smoothed, has peaks of 2.5 at 7.6 eV, 2.6 at 8.5 eV and 3.4 at 9.7 eV.", "The onsets share the error of HSE06's gap. In our tests on crystals other than halides to which it gave 4 to 6 eV, HSE06 missed 14 measured band gaps by 0.4 eV on average, nearly always too narrow, and 28 edges of absorption by as much, either way."]}, "run_times": {"this_property": ["HSE06 single point with band energies (16 atoms, 18 k-points, bands at 9 k-points): 24 s on 16 vCPUs (AMD EPYC).", "r²SCAN single point with independent-particle optics (16 atoms, 48 k-points, 82 empty bands): 13 min on 4 vCPUs (AMD EPYC).", "r²SCAN single point with independent-particle optics (16 atoms, 48 k-points, 1 k-point for the optics, 51 empty bands): 14 s on 16 vCPUs (AMD EPYC).", "Together these used 62 vCPU-minutes."]}}